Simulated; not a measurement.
{"series": "Capture at the (+2/+1) level of defects on a site of Hf in Hf₀.₅Zr₀.₅O₂ in hafnia's polar orthorhombic form, with Hf and Zr in alternate (001) planes", "what_changes": "the atom that is put in", "about": "These values are gathered from the members' own records, and the series may have further members that aren't given here. A pair of members is compared in the methods that have both. The methods disagree on it if two put it in opposite orders, each by more than any stated margin, and it's otherwise too close to tell if one is within that margin. Signs are counted likewise. A percentage is null where the mean size is within the margin. Agreement between methods doesn't show that they're right.", "quantities": [{"quantity": "the level above the valence band, in eV", "methods_and_checks": ["DFT, in supercells of 120 to 224 sites, with the screened hybrid HSE06, r²SCAN with 1/ε∞ of exact exchange (DD-r²SCAN), the middle-range hybrid HISS and plain r²SCAN. Each has its own band edges and its own curves, along the line between the two charges' minima. A small v is a vacancy. HSE06's levels passed their lab check, missing 55 measured ones, mostly in Si, Ge and GaN, by 0.13 eV on average (10% of the gap), while HISS's and r²SCAN's failed it. HSE06's differences within a host missed by 0.14 eV, nearly their own mean size, its only three in oxides were about 0.4 eV too shallow, and no gate oxide or silicon nitride was checked."], "members": [{"member": "Ti_Hf", "note": "Its own record has further notes. It's outside the gap in r²SCAN. The search for starts, in HSE06 or r²SCAN, met a state well under its own lowest Ti_Hf(+2), at this charge or another, in which the host had rearranged further or another defect had formed. That state wasn't taken as a start. The search for starts, in HSE06 or r²SCAN, met a state well under its own lowest Ti_Hf(+1), at this charge or another, in which the host had rearranged further or another defect had formed. That state wasn't taken as a start.", "HSE06": 0.44, "DD-r²SCAN": 0.82, "HISS": 0.93, "r²SCAN": -0.24}, {"member": "Sr_Hf", "note": "Its own record has further notes. The search for starts, in HSE06 or r²SCAN, met a state well under its own lowest Sr_Hf(+2), at this charge or another, in which the host had rearranged further or another defect had formed. That state wasn't taken as a start. The search for starts, in HSE06 or r²SCAN, met a state well under its own lowest Sr_Hf(+1), at this charge or another, in which the host had rearranged further or another defect had formed. That state wasn't taken as a start.", "HSE06": 0.61, "DD-r²SCAN": 0.96, "HISS": 1.02, "r²SCAN": 0.01}, {"member": "La_Hf", "note": "Its own record has further notes. It's outside the gap in r²SCAN. The search for starts, in HSE06 or r²SCAN, met a state well under its own lowest La_Hf(+2), at this charge or another, in which the host had rearranged further or another defect had formed. That state wasn't taken as a start. The search for starts, in HSE06 or r²SCAN, met a state well under its own lowest La_Hf(+1), at this charge or another, in which the host had rearranged further or another defect had formed. That state wasn't taken as a start.", "HSE06": 0.41, "DD-r²SCAN": 0.81, "HISS": 0.92, "r²SCAN": -0.26}, {"member": "W_Hf", "HSE06": 3.06, "DD-r²SCAN": 3.34, "HISS": 3.41, "r²SCAN": 2.45}], "agreement": {"margin": 0.03, "all methods": {"on_each_member's_sign": {"agree": 1, "disagree": 2, "too_close_to_tell": 1}, "on_each_pair's_order": {"agree": 5, "disagree": 0, "too_close_to_tell": 1}}, "DD-r²SCAN against HSE06": {"on_each_member's_sign": {"agree": 4, "disagree": 0}, "on_each_pair's_order": {"agree": 5, "disagree": 0, "too_close_to_tell": 1}, "mean_difference": 0.352, "mean_absolute_difference_as_percent_of_the_mean_size": 31.2, "mean_absolute_difference_in_changes_between_members_as_percent_of_their_mean_size": 4.8}, "HISS against HSE06": {"on_each_member's_sign": {"agree": 4, "disagree": 0}, "on_each_pair's_order": {"agree": 5, "disagree": 0, "too_close_to_tell": 1}, "mean_difference": 0.44, "mean_absolute_difference_as_percent_of_the_mean_size": 38.9, "mean_absolute_difference_in_changes_between_members_as_percent_of_their_mean_size": 6.9}, "r²SCAN against HSE06": {"on_each_member's_sign": {"agree": 1, "disagree": 2, "too_close_to_tell": 1}, "on_each_pair's_order": {"agree": 5, "disagree": 0, "too_close_to_tell": 1}, "mean_difference": -0.64, "mean_absolute_difference_as_percent_of_the_mean_size": 56.6, "mean_absolute_difference_in_changes_between_members_as_percent_of_their_mean_size": 3.7}}}, {"quantity": "the mean of the two charges' relaxation energies, in eV", "methods_and_checks": ["DFT, in supercells of 120 to 224 sites, with the screened hybrid HSE06, r²SCAN with 1/ε∞ of exact exchange (DD-r²SCAN), the middle-range hybrid HISS and plain r²SCAN. Each has its own band edges and its own curves, along the line between the two charges' minima. A small v is a vacancy. These missed their lab check: 20 in HSE06, mostly in GaN, were too large by 0.17 eV on average (53% of their mean), as an offset and not a factor, though changes within a host were good to 28%."], "members": [{"member": "Ti_Hf", "note": "Its own record has further notes. HSE06's, DD-r²SCAN's and r²SCAN's rest on an extended curve.", "HSE06": 1.22, "HISS": 1.46}, {"member": "Sr_Hf", "note": "Its own record has further notes. HSE06's, DD-r²SCAN's and r²SCAN's rest on an extended curve.", "HSE06": 1.41, "DD-r²SCAN": 1.39, "HISS": 1.43}, {"member": "La_Hf", "note": "Its own record has further notes. HSE06's, DD-r²SCAN's and r²SCAN's rest on an extended curve.", "HSE06": 1.13, "DD-r²SCAN": 1.22, "HISS": 1.35}, {"member": "W_Hf", "HSE06": 0.96, "DD-r²SCAN": 1.0, "HISS": 1.06, "r²SCAN": 0.86}]}, {"quantity": "the classical barrier to capturing an electron, in eV, where the level is in the gap and the curves give one under 2.5", "methods_and_checks": ["DFT, in supercells of 120 to 224 sites, with the screened hybrid HSE06, r²SCAN with 1/ε∞ of exact exchange (DD-r²SCAN), the middle-range hybrid HISS and plain r²SCAN. Each has its own band edges and its own curves, along the line between the two charges' minima. A small v is a vacancy. These missed their lab check: half of 16 in HSE06 were 0.12 to 2.3 eV where the measured activation energy is under 0.09, so a high one doesn't show that the real capture is slow."], "members": [{"member": "Ti_Hf", "note": "Its own record has further notes. HSE06's is over 2.5."}, {"member": "Sr_Hf", "note": "Its own record has further notes. HSE06's, DD-r²SCAN's and HISS's rest on an extended curve."}, {"member": "La_Hf", "note": "Its own record has further notes. HSE06's is over 2.5."}, {"member": "W_Hf", "note": "DD-r²SCAN's, HISS's and r²SCAN's rest on an extended curve."}]}, {"quantity": "the classical barrier to capturing a hole, in eV, where the level is in the gap and the curves give one under 2.5", "methods_and_checks": ["DFT, in supercells of 120 to 224 sites, with the screened hybrid HSE06, r²SCAN with 1/ε∞ of exact exchange (DD-r²SCAN), the middle-range hybrid HISS and plain r²SCAN. Each has its own band edges and its own curves, along the line between the two charges' minima. A small v is a vacancy. These missed their lab check: half of 16 in HSE06 were 0.12 to 2.3 eV where the measured activation energy is under 0.09, so a high one doesn't show that the real capture is slow."], "members": [{"member": "Ti_Hf", "note": "Its own record has further notes. DD-r²SCAN's rests on an extended curve.", "DD-r²SCAN": 0.05, "HISS": 0.05}, {"member": "Sr_Hf", "note": "Its own record has further notes. HSE06's, DD-r²SCAN's and r²SCAN's rest on an extended curve.", "HSE06": 0.09, "DD-r²SCAN": 0.02, "HISS": 0.02}, {"member": "La_Hf", "note": "Its own record has further notes. DD-r²SCAN's rests on an extended curve.", "DD-r²SCAN": 0.03, "HISS": 0.03}, {"member": "W_Hf"}]}]}